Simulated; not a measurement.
{"material": "amorphous Be₀.₈Al₀.₂O₁.₁ on Si", "family": "amorphous insulators on silicon, germanium and other cubic channels", "design": {"channel": "Si", "host": "Be", "guest": "Al", "share": 0.2, "nitrogen": 0}, "what": "one periodic stack of amorphous Be₀.₈Al₀.₂O₁.₁ and Si(001), with two interfaces", "formula": "Al16Be64O104Si88", "method": "A stack is periodic, with two abrupt interfaces on Si(001), and has no native oxide, interlayer, hydrogen or fixed charge. The insulator has just enough extra anions to take the electrons of the faces' cut bonds. The insulator was melted and quenched between the faces by the learned potential PET-MAD, with every mass set to 25 u, under restraints that keep the channel whole, its back bonds free of anions, the anions apart and the film unpolarised. Then r²SCAN relaxed it for up to about eight steps at one k-point, with the channel's inner planes held, and lined up the two sides by the potentials at their atoms. The insulator's edges are medians over 6 cells of the glass alone, which PET-MAD quenched and r²SCAN relaxed. They are from PBE0 with 1/ε∞ of exact exchange, in one snapshot of PET-MAD's zero-point and 300 K vibrations. The channel's edges are HSE06's at r²SCAN's lattice, with the valence edge raised as spin–orbit coupling raises r²SCAN's. The code is our DFT code, but for the channel's lattice and spin–orbit shift and the glass's ε∞, which are VASP's.", "check_against_measurements": {"summary": "This method failed its check, against internal photoemission from one group on 12 channels and photoemission from seven groups on silicon. Between channels, a change in the insulator's conduction edge over the channel's valence edge was 0.68 eV off (root mean square), where 0.5 was allowed and predicting no change gives 0.70. A change of insulator was 0.69 eV off for electrons, against 0.64, and 0.87 for holes, against 0.92. Without silica, both were about twice as far off as predicting no change. Against internal photoemission, the conduction edges of insulators other than silica lay 0.5 eV too low on silicon, on average, and 0.5 eV too high on germanium. Barriers for holes were 0.7 eV too high on average, and Al₂O₃'s and HfO₂'s on silicon 0.9 to 2.3 eV too high. Nine of the alloy channels weren't compared, SiGe among them. The channel's gap, which the barrier for electrons subtracts, is unchecked, as are the density, the permittivity and the bonds.", "properties": {}}, "caveats": ["The potential feels no long-range field, and it sets where the ions near the interface end up, and so the interface's dipole. Melting eight pairs again in r²SCAN moved their mean barriers by up to 0.7 eV, and the standard errors leave that out.", "A stack has a gap if r²SCAN gives it over 0.3 eV at its one k-point. The others are averaged in, and the mean is unsound if they are the majority.", "By our own rule, a cell is partly crystallised if its cations' strongest Bragg peak is over half a perfect crystal's. Glassy ones have 0.15 to 0.4 of it, and some lie between.", "The hybrid's gaps of these glasses can miss those of real films by about 2 eV either way. Silica's is 9.9 eV against a measured 8.9 (Afanas'ev and Stesmans, 2000)."], "this_stack": {"electron_barrier_ev": 1.153, "hole_barrier_ev": 5.731, "r2scan_gap_at_one_k_point_ev": 1.223}, "mean_of_all_stacks": {"electron_barrier_ev": 2.09, "hole_barrier_ev": 4.794, "percent_with_a_gap": 80.0}, "partly_crystallised": false, "strongest_bragg_peak_of_the_cations": 0.183, "mean_atom_of_the_channel_faces": {"bonds_to_insulator_anions": 2.0, "bonds_to_insulator_cations": 0.0, "bonds_along_the_face": 0.0, "share_with_under_four_bonds": 0.0}, "largest_force_left_ev_angstrom": 0.076, "quench_ps": 14.7, "structure_from_learned_potential": {"lattice_angstrom": [[10.88, 0.0, 0.0], [0.0, 10.88, 0.0], [0.0, 0.0, 31.513]], "sites_fractional": [["Si", 0.9687, 0.9848, 0.4326], ["Si", 0.2711, 0.2764, 0.4317], ["Si", 0.0173, 0.5175, 0.4332], ["Si", 0.2315, 0.7202, 0.4377], ["Si", 0.5255, 0.034, 0.4283], ["Si", 0.7398, 0.2227, 0.4221], ["Si", 0.4875, 0.4767, 0.4348], ["Si", 0.7746, 0.764, 0.4366], ["Si", 0.1248, 0.3768, 0.3889], ["Si", 0.3755, 0.1329, 0.3877], ["Si", 0.1284, 0.8761, 0.3954], ["Si", 0.3767, 0.6217, 0.3919], ["Si", 0.6266, 0.3766, 0.3883], ["Si", 0.8739, 0.1107, 0.3811], ["Si", 0.6261, 0.8705, 0.3923], ["Si", 0.8763, 0.6265, 0.3901], ["Si", 0.0014, 0.2499, 0.3452], ["Si", 0.2491, 0.999, 0.3479], ["Si", 0.0042, 0.7532, 0.3475], ["Si", 0.2512, 0.5011, 0.3459], ["Si", 0.5016, 0.2535, 0.3443], ["Si", 0.7415, 0.9895, 0.3431], ["Si", 0.4989, 0.7491, 0.3478], ["Si", 0.752, 0.5028, 0.3462], ["Si", 0.125, 0.125, 0.3021], ["Si", 0.375, 0.375, 0.3021], ["Si", 0.125, 0.625, 0.3021], ["Si", 0.375, 0.875, 0.3021], ["Si", 0.625, 0.125, 0.3021], ["Si", 0.875, 0.375, 0.3021], ["Si", 0.625, 0.625, 0.3021], ["Si", 0.875, 0.875, 0.3021], ["Si", 0.0, 0.0, 0.2589], ["Si", 0.25, 0.25, 0.2589], ["Si", 0.0, 0.5, 0.2589], ["Si", 0.25, 0.75, 0.2589], ["Si", 0.5, 0.0, 0.2589], ["Si", 0.75, 0.25, 0.2589], ["Si", 0.5, 0.5, 0.2589], ["Si", 0.75, 0.75, 0.2589], ["Si", 0.125, 0.375, 0.2158], ["Si", 0.375, 0.125, 0.2158], ["Si", 0.125, 0.875, 0.2158], ["Si", 0.375, 0.625, 0.2158], ["Si", 0.625, 0.375, 0.2158], ["Si", 0.875, 0.125, 0.2158], ["Si", 0.625, 0.875, 0.2158], ["Si", 0.875, 0.625, 0.2158], ["Si", 0.0, 0.25, 0.1726], ["Si", 0.25, 0.0, 0.1726], ["Si", 0.0, 0.75, 0.1726], ["Si", 0.25, 0.5, 0.1726], ["Si", 0.5, 0.25, 0.1726], ["Si", 0.75, 0.0, 0.1726], ["Si", 0.5, 0.75, 0.1726], ["Si", 0.75, 0.5, 0.1726], ["Si", 0.125, 0.125, 0.1295], ["Si", 0.375, 0.375, 0.1295], ["Si", 0.125, 0.625, 0.1295], ["Si", 0.375, 0.875, 0.1295], ["Si", 0.625, 0.125, 0.1295], ["Si", 0.875, 0.375, 0.1295], ["Si", 0.625, 0.625, 0.1295], ["Si", 0.875, 0.875, 0.1295], ["Si", 0.999, 0.0054, 0.0853], ["Si", 0.2498, 0.2505, 0.088], ["Si", 0.0029, 0.4983, 0.0854], ["Si", 0.2519, 0.7477, 0.0848], ["Si", 0.5011, 0.9999, 0.0856], ["Si", 0.7528, 0.2491, 0.0839], ["Si", 0.4979, 0.5008, 0.0858], ["Si", 0.7482, 0.7515, 0.0875], ["Si", 0.1349, 0.3752, 0.0426], ["Si", 0.3739, 0.1285, 0.0453], ["Si", 0.1248, 0.8753, 0.0444], ["Si", 0.3764, 0.6241, 0.0393], ["Si", 0.6212, 0.3739, 0.0429], ["Si", 0.8849, 0.1347, 0.0373], ["Si", 0.6293, 0.8776, 0.0423], ["Si", 0.8772, 0.6299, 0.0458], ["Si", 0.0453, 0.2403, 0.9928], ["Si", 0.2339, 0.0185, 0.0037], ["Si", 0.9849, 0.7673, 0.0014], ["Si", 0.2776, 0.4711, 0.9969], ["Si", 0.4807, 0.2609, 0.9994], ["Si", 0.7814, 0.9765, 0.0003], ["Si", 0.5248, 0.7325, 0.9987], ["Si", 0.7326, 0.5243, 0.0055], ["Be", 0.9721, 0.6239, 0.7984], ["O", 0.6927, 0.128, 0.7384], ["Al", 0.3793, 0.0676, 0.655], ["Be", 0.5628, 0.0024, 0.5763], ["O", 0.2279, 0.8122, 0.8201], ["O", 0.3005, 0.8215, 0.5978], ["Be", 0.0123, 0.5673, 0.7367], ["O", 0.7837, 0.2112, 0.651], ["O", 0.6951, 0.9359, 0.5812], ["Al", 0.2207, 0.6689, 0.7911], ["O", 0.6089, 0.1344, 0.5602], ["Be", 0.6169, 0.6599, 0.5041], ["O", 0.459, 0.4393, 0.7926], ["O", 0.0975, 0.8281, 0.6456], ["O", 0.4668, 0.2089, 0.7511], ["O", 0.1202, 0.1678, 0.5606], ["Be", 0.1429, 0.1019, 0.6015], ["O", 0.9898, 0.9751, 0.8006], ["O", 0.3799, 0.3745, 0.4461], ["O", 0.8888, 0.9909, 0.6709], ["O", 0.0694, 0.9069, 0.8811], ["Be", 0.7337, 0.2826, 0.8094], ["O", 0.5867, 0.3389, 0.6916], ["Al", 0.2169, 0.8437, 0.8754], ["O", 0.7914, 0.4625, 0.9637], ["Be", 0.0153, 0.0841, 0.6871], ["O", 0.6422, 0.3335, 0.8979], ["Be", 0.6931, 0.5865, 0.6379], ["O", 0.3449, 0.9335, 0.8888], ["O", 0.6337, 0.1319, 0.443], ["Be", 0.1526, 0.6883, 0.6421], ["O", 0.584, 0.5454, 0.9114], ["Be", 0.4746, 0.8845, 0.505], ["O", 0.4852, 0.987, 0.6203], ["Be", 0.0381, 0.5802, 0.5918], ["Be", 0.5152, 0.2416, 0.5514], ["O", 0.2277, 0.5477, 0.8289], ["O", 0.9407, 0.7114, 0.8364], ["Be", 0.5695, 0.483, 0.682], ["O", 0.7496, 0.4616, 0.6168], ["O", 0.3812, 0.1957, 0.5348], ["Al", 0.9736, 0.1325, 0.8234], ["Be", 0.8584, 0.3739, 0.4936], ["Be", 0.6223, 0.2152, 0.8722], ["O", 0.3238, 0.235, 0.8219], ["O", 0.4603, 0.9989, 0.4744], ["Be", 0.1168, 0.4321, 0.9222], ["Al", 0.7281, 0.4647, 0.9143], ["O", 0.1293, 0.1156, 0.9863], ["O", 0.6305, 0.5873, 0.5521], ["O", 0.4501, 0.6613, 0.8541], ["Be", 0.1146, 0.228, 0.9015], ["O", 0.8249, 0.1745, 0.8082], ["O", 0.87, 0.1173, 0.5805], ["Be", 0.8815, 0.1044, 0.6316], ["Be", 0.002, 0.8785, 0.6793], ["O", 0.3661, 0.6327, 0.7703], ["O", 0.5095, 0.0407, 0.6935], ["O", 0.6683, 0.8577, 0.6597], ["O", 0.4759, 0.7702, 0.9487], ["O", 0.7207, 0.0228, 0.9572], ["Be", 0.2975, 0.3411, 0.6348], ["Be", 0.5669, 0.9574, 0.6592], ["O", 0.5292, 0.1827, 0.9596], ["O", 0.4418, 0.9593, 0.5461], ["O", 0.7323, 0.6997, 0.4794], ["O", 0.951, 0.3644, 0.6476], ["O", 0.6234, 0.0833, 0.8877], ["O", 0.1218, 0.6198, 0.4441], ["O", 0.766, 0.4155, 0.8017], ["Be", 0.031, 0.4302, 0.5265], ["Be", 0.5237, 0.4174, 0.8988], ["O", 0.1753, 0.4106, 0.5392], ["Al", 0.4209, 0.3099, 0.7075], ["Be", 0.8113, 0.4547, 0.7579], ["O", 0.2413, 0.0292, 0.7665], ["O", 0.2082, 0.5105, 0.9532], ["Be", 0.2896, 0.2859, 0.8716], ["Be", 0.5182, 0.7698, 0.8321], ["O", 0.2967, 0.9337, 0.6773], ["Be", 0.9764, 0.1835, 0.5559], ["O", 0.0064, 0.1429, 0.8782], ["Be", 0.0546, 0.2609, 0.6524], ["O", 0.1561, 0.3571, 0.8773], ["O", 0.0502, 0.4534, 0.7121], ["O", 0.0769, 0.9764, 0.7158], ["O", 0.9719, 0.4661, 0.4791], ["O", 0.3844, 0.37, 0.9829], ["O", 0.5479, 0.5229, 0.4796], ["Be", 0.3433, 0.8447, 0.9341], ["Be", 0.8996, 0.6885, 0.6461], ["O", 0.473, 0.738, 0.702], ["O", 0.2632, 0.0373, 0.6114], ["Be", 0.3305, 0.7914, 0.6928], ["Be", 0.7385, 0.0729, 0.5699], ["Be", 0.1169, 0.4816, 0.8528], ["O", 0.2546, 0.1727, 0.9029], ["O", 0.5189, 0.8107, 0.7856], ["Be", 0.8565, 0.4646, 0.8343], ["Al", 0.785, 0.522, 0.5644], ["O", 0.8715, 0.5866, 0.7518], ["Be", 0.3899, 0.6838, 0.51], ["Be", 0.9735, 0.0106, 0.8923], ["Be", 0.0781, 0.0318, 0.7655], ["Al", 0.4863, 0.5087, 0.5828], ["O", 0.9524, 0.5203, 0.5609], ["Be", 0.2227, 0.9474, 0.7204], ["Be", 0.6478, 0.8608, 0.7735], ["O", 0.3032, 0.9689, 0.9607], ["Be", 0.0498, 0.4658, 0.6596], ["O", 0.8205, 0.356, 0.7233], ["Be", 0.9448, 0.1992, 0.4811], ["O", 0.6878, 0.6106, 0.6904], ["Be", 0.817, 0.3461, 0.633], ["O", 0.9594, 0.2846, 0.5217], ["Al", 0.5346, 0.6959, 0.9018], ["O", 0.8755, 0.8731, 0.4462], ["Be", 0.9476, 0.344, 0.7031], ["Be", 0.4192, 0.5155, 0.7544], ["O", 0.081, 0.6544, 0.7655], ["Be", 0.3677, 0.9413, 0.5882], ["O", 0.0356, 0.2265, 0.7035], ["Be", 0.799, 0.6828, 0.7207], ["Be", 0.7198, 0.8284, 0.6115], ["O", 0.7857, 0.6958, 0.6149], ["O", 0.606, 0.2373, 0.8239], ["O", 0.0156, 0.6004, 0.6421], ["O", 0.8511, 0.9499, 0.8727], ["Be", 0.2539, 0.4969, 0.5693], ["Be", 0.619, 0.7478, 0.6959], ["O", 0.0434, 0.124, 0.6368], ["Al", 0.6913, 0.9552, 0.8622], ["Be", 0.4208, 0.0724, 0.5163], ["Al", 0.3843, 0.5194, 0.8371], ["O", 0.5309, 0.5608, 0.6373], ["Be", 0.1494, 0.3344, 0.7077], ["O", 0.8934, 0.7659, 0.6881], ["Be", 0.2848, 0.6976, 0.579], ["Be", 0.269, 0.8986, 0.7843], ["Be", 0.4278, 0.7519, 0.752], ["O", 0.51, 0.7544, 0.5044], ["O", 0.9892, 0.0721, 0.4733], ["O", 0.2853, 0.7423, 0.4847], ["Al", 0.9598, 0.8666, 0.8411], ["O", 0.828, 0.522, 0.8771], ["O", 0.0792, 0.1778, 0.7852], ["O", 0.287, 0.823, 0.743], ["O", 0.8843, 0.8728, 0.9864], ["O", 0.3705, 0.6066, 0.5529], ["O", 0.2473, 0.7417, 0.9169], ["O", 0.2061, 0.2258, 0.4741], ["O", 0.047, 0.7014, 0.9626], ["O", 0.3692, 0.2327, 0.6596], ["O", 0.1734, 0.6173, 0.5906], ["Be", 0.2202, 0.8956, 0.6324], ["O", 0.0693, 0.5601, 0.8963], ["Al", 0.7192, 0.2487, 0.7005], ["O", 0.4309, 0.4868, 0.7061], ["O", 0.5342, 0.3792, 0.5524], ["Be", 0.6155, 0.4544, 0.5201], ["Al", 0.2373, 0.1956, 0.7773], ["Be", 0.1456, 0.6437, 0.9333], ["O", 0.6355, 0.6337, 0.9898], ["Al", 0.2255, 0.2557, 0.5281], ["O", 0.3438, 0.4294, 0.602], ["O", 0.6958, 0.9637, 0.8037], ["Be", 0.7942, 0.8812, 0.6886], ["O", 0.7555, 0.4245, 0.5203], ["Be", 0.4104, 0.6139, 0.6739], ["Be", 0.5519, 0.1109, 0.7317], ["O", 0.8349, 0.2693, 0.4591], ["O", 0.9901, 0.4948, 0.823], ["Be", 0.7417, 0.0837, 0.7827], ["Be", 0.3063, 0.0486, 0.9153], ["Al", 0.4673, 0.2809, 0.8022], ["O", 0.6088, 0.8136, 0.8693], ["O", 0.0539, 0.3039, 0.9451], ["O", 0.2636, 0.3031, 0.7348], ["Be", 0.6208, 0.0982, 0.9382], ["O", 0.1683, 0.3597, 0.6549], ["O", 0.4052, 0.3972, 0.8746], ["Be", 0.9523, 0.5973, 0.8714], ["O", 0.2782, 0.6732, 0.6685], ["O", 0.7139, 0.809, 0.7334]]}, "structure_after_r2scan": {"lattice_angstrom": [[10.88, 0.0, 0.0], [0.0, 10.88, 0.0], [0.0, 0.0, 31.513]], "sites_fractional": [["Si", 0.9652, 0.9876, 0.4328], ["Si", 0.265, 0.2718, 0.4293], ["Si", 0.0256, 0.5251, 0.4342], ["Si", 0.2383, 0.7249, 0.4366], ["Si", 0.5203, 0.0311, 0.4273], ["Si", 0.731, 0.2213, 0.4215], ["Si", 0.4719, 0.4773, 0.4339], ["Si", 0.7752, 0.7652, 0.4379], ["Si", 0.1217, 0.379, 0.3889], ["Si", 0.3744, 0.1319, 0.3863], ["Si", 0.1279, 0.8797, 0.3965], ["Si", 0.3719, 0.6219, 0.3896], ["Si", 0.6225, 0.3807, 0.39], ["Si", 0.8698, 0.112, 0.3812], ["Si", 0.6248, 0.8683, 0.3933], ["Si", 0.8785, 0.6286, 0.3918], ["Si", 0.9992, 0.2499, 0.3451], ["Si", 0.2482, 0.9981, 0.3471], ["Si", 0.0046, 0.7542, 0.348], ["Si", 0.2484, 0.4992, 0.3447], ["Si", 0.5017, 0.2551, 0.3444], ["Si", 0.7402, 0.9876, 0.3432], ["Si", 0.4994, 0.7488, 0.3471], ["Si", 0.7529, 0.5035, 0.3471], ["Si", 0.125, 0.125, 0.3021], ["Si", 0.375, 0.375, 0.3021], ["Si", 0.125, 0.625, 0.3021], ["Si", 0.375, 0.875, 0.3021], ["Si", 0.625, 0.125, 0.3021], ["Si", 0.875, 0.375, 0.3021], ["Si", 0.625, 0.625, 0.3021], ["Si", 0.875, 0.875, 0.3021], ["Si", 0.0, 0.0, 0.2589], ["Si", 0.25, 0.25, 0.2589], ["Si", 0.0, 0.5, 0.2589], ["Si", 0.25, 0.75, 0.2589], ["Si", 0.5, 0.0, 0.2589], ["Si", 0.75, 0.25, 0.2589], ["Si", 0.5, 0.5, 0.2589], ["Si", 0.75, 0.75, 0.2589], ["Si", 0.125, 0.375, 0.2158], ["Si", 0.375, 0.125, 0.2158], ["Si", 0.125, 0.875, 0.2158], ["Si", 0.375, 0.625, 0.2158], ["Si", 0.625, 0.375, 0.2158], ["Si", 0.875, 0.125, 0.2158], ["Si", 0.625, 0.875, 0.2158], ["Si", 0.875, 0.625, 0.2158], ["Si", 0.0, 0.25, 0.1726], ["Si", 0.25, 0.0, 0.1726], ["Si", 0.0, 0.75, 0.1726], ["Si", 0.25, 0.5, 0.1726], ["Si", 0.5, 0.25, 0.1726], ["Si", 0.75, 0.0, 0.1726], ["Si", 0.5, 0.75, 0.1726], ["Si", 0.75, 0.5, 0.1726], ["Si", 0.125, 0.125, 0.1295], ["Si", 0.375, 0.375, 0.1295], ["Si", 0.125, 0.625, 0.1295], ["Si", 0.375, 0.875, 0.1295], ["Si", 0.625, 0.125, 0.1295], ["Si", 0.875, 0.375, 0.1295], ["Si", 0.625, 0.625, 0.1295], ["Si", 0.875, 0.875, 0.1295], ["Si", 0.9993, 0.0048, 0.0853], ["Si", 0.2502, 0.2493, 0.0878], ["Si", 0.0022, 0.4985, 0.0854], ["Si", 0.2517, 0.7473, 0.085], ["Si", 0.5014, 0.9992, 0.0856], ["Si", 0.7525, 0.2489, 0.0839], ["Si", 0.4979, 0.4999, 0.0856], ["Si", 0.7483, 0.7502, 0.087], ["Si", 0.1328, 0.3734, 0.0426], ["Si", 0.3736, 0.1263, 0.0447], ["Si", 0.123, 0.8724, 0.0442], ["Si", 0.374, 0.6224, 0.0389], ["Si", 0.6202, 0.3723, 0.0424], ["Si", 0.8825, 0.1324, 0.0371], ["Si", 0.6279, 0.8764, 0.0416], ["Si", 0.8764, 0.6279, 0.0447], ["Si", 0.0435, 0.2358, 0.9939], ["Si", 0.2322, 0.0156, 0.0042], ["Si", 0.9829, 0.7663, 0.0006], ["Si", 0.2756, 0.4676, 0.9971], ["Si", 0.4788, 0.2599, 0.9992], ["Si", 0.7797, 0.9746, 0.9997], ["Si", 0.5242, 0.729, 0.9988], ["Si", 0.7309, 0.5222, 0.005], ["Be", 0.9703, 0.6161, 0.7992], ["O", 0.682, 0.1235, 0.7375], ["Al", 0.3702, 0.0603, 0.6517], ["Be", 0.5487, 0.9918, 0.5702], ["O", 0.2241, 0.8045, 0.819], ["O", 0.2915, 0.8141, 0.5957], ["Be", 0.0042, 0.5632, 0.7366], ["O", 0.7756, 0.2074, 0.6491], ["O", 0.6841, 0.9275, 0.5777], ["Al", 0.2169, 0.6598, 0.791], ["O", 0.5986, 0.1259, 0.5558], ["Be", 0.6374, 0.6946, 0.5146], ["O", 0.4463, 0.4286, 0.7911], ["O", 0.0902, 0.8232, 0.6435], ["O", 0.4532, 0.1955, 0.7505], ["O", 0.1115, 0.1618, 0.5582], ["Be", 0.1324, 0.0973, 0.5993], ["O", 0.9809, 0.9668, 0.7996], ["O", 0.3708, 0.3704, 0.4455], ["O", 0.8812, 0.9902, 0.6695], ["O", 0.0645, 0.9009, 0.8799], ["Be", 0.7254, 0.2789, 0.8082], ["O", 0.5686, 0.3194, 0.6881], ["Al", 0.2129, 0.838, 0.8747], ["O", 0.7883, 0.4591, 0.9627], ["Be", 0.0041, 0.08, 0.6854], ["O", 0.6405, 0.3265, 0.8958], ["Be", 0.696, 0.5829, 0.6385], ["O", 0.3395, 0.9286, 0.8882], ["O", 0.6274, 0.1295, 0.4439], ["Be", 0.1499, 0.6839, 0.6395], ["O", 0.5767, 0.5358, 0.911], ["Be", 0.4284, 0.8613, 0.4983], ["O", 0.4758, 0.9818, 0.6164], ["Be", 0.0338, 0.5745, 0.59], ["Be", 0.5087, 0.2384, 0.5474], ["O", 0.2233, 0.539, 0.8286], ["O", 0.9368, 0.7033, 0.8368], ["Be", 0.5361, 0.4517, 0.6748], ["O", 0.7416, 0.4575, 0.6155], ["O", 0.3752, 0.1931, 0.5315], ["Al", 0.9632, 0.1243, 0.8232], ["Be", 0.8507, 0.3793, 0.4904], ["Be", 0.6159, 0.2082, 0.8709], ["O", 0.3137, 0.225, 0.8215], ["O", 0.4443, 0.9915, 0.4709], ["Be", 0.112, 0.4251, 0.9232], ["Al", 0.7228, 0.458, 0.9139], ["O", 0.1283, 0.1123, 0.9859], ["O", 0.6293, 0.5903, 0.5528], ["O", 0.448, 0.6492, 0.8526], ["Be", 0.1069, 0.2214, 0.902], ["O", 0.816, 0.1699, 0.8074], ["O", 0.8599, 0.1097, 0.5781], ["Be", 0.8716, 0.1015, 0.629], ["Be", 0.9971, 0.8746, 0.6777], ["O", 0.3576, 0.6241, 0.7669], ["O", 0.5034, 0.0376, 0.6896], ["O", 0.6631, 0.8571, 0.6571], ["O", 0.4723, 0.7653, 0.9481], ["O", 0.719, 0.0209, 0.9562], ["Be", 0.2844, 0.3337, 0.6335], ["Be", 0.5617, 0.9567, 0.6547], ["O", 0.5274, 0.184, 0.9584], ["O", 0.4199, 0.9538, 0.5423], ["O", 0.741, 0.7043, 0.4829], ["O", 0.9409, 0.3626, 0.6468], ["O", 0.6166, 0.0771, 0.8869], ["O", 0.1317, 0.6238, 0.4502], ["O", 0.7594, 0.4115, 0.8001], ["Be", 0.0247, 0.4235, 0.5251], ["Be", 0.5188, 0.4064, 0.8992], ["O", 0.169, 0.4033, 0.5378], ["Al", 0.4025, 0.2936, 0.7073], ["Be", 0.8002, 0.4535, 0.7559], ["O", 0.2313, 0.0219, 0.7656], ["O", 0.2034, 0.5057, 0.9531], ["Be", 0.282, 0.2758, 0.8716], ["Be", 0.5173, 0.7563, 0.8307], ["O", 0.2897, 0.9272, 0.6756], ["Be", 0.9669, 0.177, 0.5528], ["O", 0.9993, 0.1355, 0.8777], ["Be", 0.0435, 0.2581, 0.6512], ["O", 0.1506, 0.35, 0.8769], ["O", 0.0384, 0.4484, 0.7117], ["O", 0.0698, 0.9723, 0.714], ["O", 0.9709, 0.4664, 0.4784], ["O", 0.3826, 0.3683, 0.9816], ["O", 0.5091, 0.5328, 0.4814], ["Be", 0.3397, 0.8391, 0.9341], ["Be", 0.8984, 0.6888, 0.6445], ["O", 0.4694, 0.7303, 0.7002], ["O", 0.2507, 0.0293, 0.6095], ["Be", 0.3258, 0.7868, 0.6914], ["Be", 0.7277, 0.0644, 0.5661], ["Be", 0.1103, 0.474, 0.8528], ["O", 0.2466, 0.1644, 0.9026], ["O", 0.5182, 0.7963, 0.784], ["Be", 0.8512, 0.4587, 0.8331], ["Al", 0.7796, 0.5163, 0.5626], ["O", 0.864, 0.5844, 0.7505], ["Be", 0.4246, 0.6535, 0.504], ["Be", 0.9671, 0.0031, 0.8925], ["Be", 0.068, 0.0247, 0.7647], ["Al", 0.477, 0.5008, 0.5821], ["O", 0.9458, 0.5132, 0.5606], ["Be", 0.2162, 0.9423, 0.7189], ["Be", 0.6433, 0.8561, 0.7724], ["O", 0.2984, 0.963, 0.9605], ["Be", 0.0415, 0.4624, 0.659], ["O", 0.8049, 0.3546, 0.7207], ["Be", 0.9366, 0.2016, 0.4796], ["O", 0.6943, 0.6198, 0.6877], ["Be", 0.8085, 0.3421, 0.6315], ["O", 0.949, 0.2847, 0.5212], ["Al", 0.5286, 0.6873, 0.9017], ["O", 0.8737, 0.8761, 0.4474], ["Be", 0.9337, 0.3411, 0.7014], ["Be", 0.4068, 0.5036, 0.7525], ["O", 0.0763, 0.6472, 0.7656], ["Be", 0.3539, 0.9358, 0.5845], ["O", 0.0215, 0.2225, 0.7023], ["Be", 0.7963, 0.6834, 0.7186], ["Be", 0.7139, 0.8239, 0.6091], ["O", 0.785, 0.6945, 0.6134], ["O", 0.5978, 0.2299, 0.8221], ["O", 0.0129, 0.5964, 0.6406], ["O", 0.8447, 0.943, 0.8716], ["Be", 0.2489, 0.4895, 0.5667], ["Be", 0.6167, 0.7464, 0.6937], ["O", 0.0342, 0.1225, 0.635], ["Al", 0.6838, 0.9479, 0.8621], ["Be", 0.4109, 0.0661, 0.5124], ["Al", 0.3792, 0.5076, 0.8375], ["O", 0.5194, 0.549, 0.6374], ["Be", 0.1352, 0.3282, 0.7077], ["O", 0.892, 0.7665, 0.6867], ["Be", 0.2812, 0.6922, 0.574], ["Be", 0.2627, 0.8916, 0.7831], ["Be", 0.4246, 0.7423, 0.7503], ["O", 0.5186, 0.7609, 0.5103], ["O", 0.9815, 0.0736, 0.4746], ["O", 0.3183, 0.7541, 0.4807], ["Al", 0.954, 0.8593, 0.8406], ["O", 0.8221, 0.5158, 0.876], ["O", 0.0679, 0.1693, 0.7844], ["O", 0.2846, 0.8195, 0.7414], ["O", 0.8835, 0.8724, 0.9848], ["O", 0.3686, 0.5972, 0.551], ["O", 0.2441, 0.7349, 0.9158], ["O", 0.1972, 0.2204, 0.4715], ["O", 0.0426, 0.7007, 0.9609], ["O", 0.3514, 0.223, 0.6585], ["O", 0.169, 0.6121, 0.5876], ["Be", 0.2125, 0.8893, 0.6302], ["O", 0.063, 0.5524, 0.8959], ["Al", 0.7078, 0.2411, 0.6985], ["O", 0.4149, 0.4711, 0.7041], ["O", 0.5318, 0.3779, 0.5506], ["Be", 0.604, 0.4661, 0.5176], ["Al", 0.2253, 0.187, 0.7774], ["Be", 0.1423, 0.6384, 0.9335], ["O", 0.6352, 0.6319, 0.9877], ["Al", 0.2182, 0.2488, 0.525], ["O", 0.3353, 0.4202, 0.6009], ["O", 0.6857, 0.9594, 0.8034], ["Be", 0.7878, 0.8808, 0.6871], ["O", 0.7448, 0.4326, 0.5156], ["Be", 0.4042, 0.6088, 0.6724], ["Be", 0.5422, 0.1025, 0.7296], ["O", 0.8283, 0.2715, 0.4577], ["O", 0.9855, 0.4848, 0.8213], ["Be", 0.73, 0.08, 0.7825], ["Be", 0.3006, 0.0416, 0.9158], ["Al", 0.4568, 0.2704, 0.8015], ["O", 0.6039, 0.8037, 0.8681], ["O", 0.0496, 0.2978, 0.9451], ["O", 0.249, 0.2931, 0.7344], ["Be", 0.6176, 0.0958, 0.9379], ["O", 0.1571, 0.3564, 0.6545], ["O", 0.4015, 0.3841, 0.8738], ["Be", 0.9444, 0.5932, 0.8735], ["O", 0.273, 0.6688, 0.6671], ["O", 0.7108, 0.8124, 0.7314]]}, "definitions": "The barrier for holes is the channel's valence edge less the insulator's, and that for electrons is the insulator's conduction edge less the channel's. By our own rule, the glass's valence edge passes over one filled level for every 20 anions, which in oxides usually puts it 0.2 to 0.7 eV under the highest, and with nitrogen can put it further. Its conduction edge passes over up to as many empty levels that are spread over fewer than ten atoms.", "run_times": ["r²SCAN and HSE06 on the channel's crystal in our DFT code (8 atoms): 26 s on 16 vCPUs (Intel Xeon).", "melt, quench and vibrations of the glass with PET-MAD, 6 runs (147 atoms): 2,526 to 6,368 s each on 4 vCPUs (AMD EPYC).", "r²SCAN relaxation of the glass in our DFT code, 6 runs (147 atoms): 114 to 233 s each on 16 vCPUs (AMD EPYC).", "levels of the glass in our DFT code, once with HSE06 and twice with dielectric-dependent PBE0, 6 runs (147 atoms): 139 to 283 s each on 16 vCPUs (AMD EPYC, Intel Xeon).", "melt and quench of the insulator on the channel with PET-MAD, 10 runs (272 atoms): 1,223 to 3,339 s each on 16 vCPUs (AMD EPYC, Intel Xeon).", "r²SCAN relaxation of the stack in our DFT code, 10 runs (272 atoms): 116 to 390 s each on 16 vCPUs (AMD EPYC, Intel Xeon)."]}